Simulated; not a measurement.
{"formula": "In(SeO3)F", "space_group": "P-1", "property": "refractive index and optical absorption", "method": {"name": "r²SCAN by independent particles, moved to HSE06's gap, without excitons, local fields, phonons or spin–orbit coupling", "program": "dft", "known_error": "In our tests on 54 crystals with direct gaps over 1.2 eV, it missed the refractive index measured below the gap by 3% on average, while Abbe numbers were about a quarter too high, and absorption near the edge was often only half the measured."}, "notes": ["Local fields, which are strong in a molecule or a molecular ion, would lower the index most along its bonds, and can halve the birefringence.", "The remaining notes are on the crystal's structure and ground state.", "The gap in r²SCAN is typically 20 to 30% too narrow, by our tests."], "structure": {"cell": {"a": 4.195, "b": 6.478, "c": 6.551, "alpha": 100.99, "beta": 100.52, "gamma": 90.28}, "sites": [["In", "2i", 0.0713, 0.1767, 0.2428], ["Se", "2i", 0.2013, 0.3326, 0.7885], ["O", "2i", 0.0172, 0.8438, 0.108], ["O", "2i", 0.1057, 0.5113, 0.2806], ["O", "2i", 0.2349, 0.1703, 0.5622], ["F", "2i", 0.4359, 0.8059, 0.7904]], "relaxed_in": "r²SCAN", "starting_structure": "a calculated one from the Open Quantum Materials Database"}, "values": {"refractive_index_at_long_wavelengths": 1.8, "electronic_permittivity": 3.22, "refractive_index_at_589_nm": 1.83, "refractive_index_at_589_nm_by_polarisation": {"at 31° from a": 1.72, "at 20° from c": 1.87, "at 30° from b": 1.88}, "birefringence_at_long_wavelengths": 0.152, "birefringence_at_589_nm": 0.162, "abbe_number": 38, "onset_of_direct_absorption_at_1_per_μm_eV": 4.89, "onset_above_band_gap_eV": 0.32, "onset_of_direct_absorption_at_10_per_μm_eV": 5.84, "direct_absorption_at_589_nm_per_μm": 0, "efficiency_of_an_ideal_solar_cell_0.5_μm_thick_by_direct_absorption_percent": 0.0}, "ground_state": {"method": "r²SCAN", "program": "dft", "energy_above_hull_meV_per_atom": 0, "magnetic_order": "none"}, "notes_on_the_results": {"notes": ["Every transition is moved up by 0.98 eV, which makes the least direct gap 4.84 eV, as in HSE06. The band gap in HSE06 is 4.57 eV, and without phonons nothing is absorbed between the two.", "The transition across r²SCAN's least direct gap, at Γ, is weak: its Kane energy 2|p|²/m is 0.74 eV, as a mean over polarisations. The first transition at that point whose mean Kane energy is 1 eV or more lies 1.17 eV higher.", "Some polarisation reaches 1 per μm at 4.84 eV, and at 5.46 eV all of them do, a spread of 0.62 eV. The first polarisation lies at 44° from a and the last at 37° from a, 79° apart.", "Up to 12 eV, the mean ε₂, smoothed by 0.1 eV, has peaks of 3.5 at 7.7 eV and 2.9 at 9.7 eV.", "The onsets share the error of HSE06's gap. In our tests on crystals other than halides to which it gave 4 to 6 eV, HSE06 missed 14 measured band gaps by 0.4 eV on average, nearly always too narrow, and 28 edges of absorption by as much, either way."]}, "run_times": {"this_property": ["HSE06 single point with band energies (12 atoms, 40 k-points, bands at 4 k-points): 18 s on 16 vCPUs (AMD EPYC).", "r²SCAN single point with independent-particle optics, 2 runs (12 atoms, 112 k-points): 31 s (1 k-point for the optics, 22 empty bands) and 6.5 min (37 empty bands, k·p interpolation between the k-points) on 4 vCPUs (AMD EPYC).", "Together these used 33 vCPU-minutes."]}}